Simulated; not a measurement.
{"formula": "Sr2Au3ZnAl4", "space_group": "P-4m2", "property": "plasma frequency and Fermi velocity", "method": {"name": "r²SCAN", "program": "The DFT code and BoltzTraP2 26.3.1", "known_error": "In our tests on 28 metals, its plasma frequencies missed the measured ones by 13% in the median and were mostly too high, most of all in the magnets Fe and FeSn, at 1.7 and 2.6 times the measured."}, "notes": ["BoltzTraP2 interpolated the bands from 1560 irreducible k-points. The sums over the Fermi surface are at 300 K, without spin–orbit coupling. The plasma frequency is Drude's, unscreened. All electrons are taken to have one mean free path λ, which isn't calculated. Correlations that make electrons heavier are left out."], "structure": {"cell": {"a": 4.429, "c": 10.729}, "sites": [["Sr", "2g", 0, 0.5, 0.2474], ["Au", "1a", 0, 0, 0], ["Au", "2g", 0, 0.5, 0.6292], ["Zn", "1b", 0.5, 0.5, 0], ["Al", "1c", 0.5, 0.5, 0.5], ["Al", "1d", 0, 0, 0.5], ["Al", "2g", 0, 0.5, 0.8709]], "relaxed_in": "r²SCAN", "starting_structure": "a calculated one from the Alexandria database"}, "values": {"plasma_frequency_eV": 5.13, "rms_fermi_velocity_1e5_m_per_s": 6.99, "resistivity_times_mean_free_path_1e-16_ohm_m2": 13.4, "lowest_plasma_frequency_eV": 3.65, "highest_plasma_frequency_eV": 5.73, "resistivity_times_mean_free_path_along_best_axis_1e-16_ohm_m2": 10.7, "resistivity_times_mean_free_path_along_worst_axis_1e-16_ohm_m2": 26.9}, "ground_state": {"method": "r²SCAN", "program": "dft", "energy_above_hull_meV_per_atom": 0, "magnetic_order": "none"}, "notes_on_the_results": {"notes": ["The plasma frequency is 5.73 eV in the ab plane and 3.65 along c, with a root mean square of 5.13. On their own k-mesh, these sums have 0.43 states per eV and atom at the Fermi level.", "The resistivity times λ is 10.7 × 10⁻¹⁶ Ω m² in the ab plane and 26.9 along c, with a harmonic mean of 13.4."]}, "run_times": {"this_property": ["r²SCAN single point with band energies (10 atoms, 256 k-points, bands at 50 k-points): 29 s on 4 vCPUs (AMD EPYC).", "r²SCAN single point with band energies, 9 runs (10 atoms, 256 k-points): from 10 s (bands at 105 k-points) to 33 s (bands at 780 k-points) on 16 vCPUs (AMD EPYC), summing to 3.4 min.", "BoltzTraP2, band interpolation and Boltzmann transport, 5 runs (10 atoms, 7 bands): from 6 s (105 irreducible k-points) to 19 s (1,560 irreducible k-points) on 4 vCPUs (Intel Xeon), summing to 51 s.", "Together these used 60 vCPU-minutes."]}}